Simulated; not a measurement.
{"formula": "CaRu2P2", "space_group": "I4/mmm", "property": "Seebeck coefficient against doping and temperature", "of": {"carriers": "electrons"}, "method": {"name": "Boltzmann equation at a constant relaxation time, on r²SCAN's bands with spin–orbit coupling", "program": "The DFT code and BoltzTraP2 26.3.1", "known_error": "In our tests on six undoped semimetals at 300 K, it had the wrong sign in four, and missed the measured coefficients by 9 to 177 μV/K. In later tests with the DFT code on ScAs and WSi₂, whose bands overlap by over 1 eV, it had the right signs, and missed their small coefficients by up to 7 μV/K. Our only test on a doped crystal whose bands overlap by over 0.1 eV in r²SCAN was Cu₃SbSe₄, which is really a semiconductor, and there it missed measured coefficients by up to 340 μV/K."}, "notes": ["Each mass is that of one parabolic band with as many electrons and the same conductivity or Seebeck coefficient. Those are of the electrons alone, and count the undoped crystal's own among them.", "The values without an axis are for grains of all orientations side by side.", "While one sign of carrier conducts, the coefficient depends on how the relaxation time changes with energy, and not on its length. The second set of values has scattering in proportion to the density of states, which in doped crystals missed measurements by more, nearly always falling short, and sometimes had the wrong sign. Among undoped semimetals it had the measured sign in CoSi, NbP, NbAs, TaAs and ScAs, but on r²SCAN's bands not in Fe₂VAl.", "Doping only moves the Fermi level in the static crystal's bands, which is crude at 10²¹ per cm³. Phonon drag and polarons are left out, and whether the crystal can be so doped or so heated isn't calculated."], "caution": "Some of these results are doubtful; see the notes after them.", "values": {"net_doping_per_cm3": [1e+18, 1e+19, 1e+20, 1e+21], "seebeck_coefficient_microvolt_per_K": {"300 K": [-1, -1, -1, -1], "600 K": [-2, -2, -1, -1], "900 K": [-2, -2, -2, -2]}, "seebeck_coefficient_with_scattering_by_density_of_states_microvolt_per_K": {"300 K": [-2, -2, -2, -1], "600 K": [-4, -4, -4, -2], "900 K": [-7, -7, -7, -3]}, "seebeck_coefficient_by_axis_microvolt_per_K": {"a": {"300 K": [-1, -1, -1, -1], "600 K": [-2, -2, -2, -2], "900 K": [-2, -2, -2, -2]}, "c": {"300 K": [0, 0, 0, 0], "600 K": [-1, -1, -1, -1], "900 K": [-2, -2, -2, -1]}}, "conductivity_over_relaxation_time_1e18_per_ohm_m_s": {"300 K": [360, 360, 360, 360], "600 K": [360, 360, 360, 360], "900 K": [360, 360, 360, 360]}, "conductivity_over_relaxation_time_by_axis_1e18_per_ohm_m_s": {"a": {"300 K": [300, 300, 300, 300], "600 K": [300, 300, 300, 300], "900 K": [300, 300, 300, 300]}, "c": {"300 K": [470, 470, 470, 470], "600 K": [470, 470, 470, 470], "900 K": [470, 470, 470, 470]}}, "undoped_seebeck_coefficient_microvolt_per_K": {"300 K": -1, "600 K": -2, "900 K": -2}, "undoped_seebeck_coefficient_with_scattering_by_density_of_states_microvolt_per_K": {"300 K": -2, "600 K": -4, "900 K": -7}, "undoped_seebeck_coefficient_by_axis_microvolt_per_K": {"a": {"300 K": -1, "600 K": -2, "900 K": -2}, "c": {"300 K": 0, "600 K": -1, "900 K": -2}}, "undoped_conductivity_over_relaxation_time_1e18_per_ohm_m_s": {"300 K": 360, "600 K": 360, "900 K": 360}, "undoped_conductivity_over_relaxation_time_by_axis_1e18_per_ohm_m_s": {"a": {"300 K": 300, "600 K": 300, "900 K": 300}, "c": {"300 K": 470, "600 K": 470, "900 K": 470}}, "undoped_carriers_of_each_sign_per_cm3": {"300 K": 5e+21, "600 K": 5e+21, "900 K": 5.1e+21}, "fermi_level_above_the_conduction_band_bottom_eV": {"300 K": [1.15, 1.15, 1.16, 1.22], "600 K": [1.15, 1.16, 1.16, 1.22], "900 K": [1.16, 1.16, 1.16, 1.22]}, "conductivity_mass_in_electron_masses": {"300 K": [0.88, 0.88, 0.88, 0.92], "600 K": [0.88, 0.88, 0.89, 0.92], "900 K": [0.89, 0.89, 0.9, 0.93]}, "seebeck_mass_in_electron_masses": {"300 K": [0.64, 0.64, 0.64, 0.65], "600 K": [0.65, 0.65, 0.65, 0.65], "900 K": [0.65, 0.65, 0.65, 0.65]}, "highest_power_factor_over_relaxation_time_1e10_W_per_m_K2_s": {"300 K": 0.021, "600 K": 0.081, "900 K": 0.12}, "doping_at_that_power_factor_per_cm3": {"300 K": 1e+17, "600 K": 1e+17, "900 K": 1e+17}, "seebeck_coefficient_at_that_power_factor_microvolt_per_K": {"300 K": -1, "600 K": -2, "900 K": -2}, "overlap_of_these_bands_eV": 2.4}, "structure": {"cell": {"a": 4.046, "c": 9.884}, "sites": [["Ca", "2a", 0, 0, 0], ["Ru", "4d", 0, 0.5, 0.25], ["P", "4e", 0, 0, 0.365]], "relaxed_in": "r²SCAN", "starting_structure": "a calculated one from the Materials Project"}, "ground_state": {"method": "r²SCAN", "program": "dft", "energy_above_hull_meV_per_atom": 0, "magnetic_order": "none"}, "notes_on_the_results": {"notes": ["The undoped crystal's own electrons and holes change the coefficient by 10 μV/K or more up to 10²¹ per cm³ at 300 K, up to 10²¹ at 600 K and up to 10²¹ at 900 K, and the second set's often at heavier doping and lower temperature too. Those values hang on the overlap, and on giving electrons and holes the same relaxation time. r²SCAN can close a real gap. HSE06 gives these bands no gap.", "The bands have an overlap of 2.40 eV, against an overlap of 2.42 eV without spin–orbit coupling. A narrow gap or an overlap can change much with the method, and these results with it.", "Within 0.3 eV of their bottom, the conduction bands have minima at the zone-boundary point k = (0.5, 0.5, 0.5) (2 valleys). Here k is in the reciprocal axes of the conventional cell. Valleys with a barrier of under 15 meV between them count as one.", "BoltzTraP2 interpolated the bands from 826 k-points that symmetry leaves distinct, and misses further points in and around the overlap by about 5 meV.", "If the real crystal has a gap, even HSE06 may leave it too narrow or closed, since the structure was relaxed without one, which can move the bonds that set it.", "The undoped values hang on the overlap, and the coefficient above all on the assumption that electrons and holes have the same relaxation time.", "The highest power factor is sought among the dopings of 10¹⁷ to 10²¹ per cm³ that give the coefficient the carriers' own sign, and leave the Fermi level within 0.5 eV of the overlap. At 300, 600 and 900 K it is still rising at one of those limits. At 300, 600 and 900 K its coefficient is under 100 μV/K in size, so the carriers' own conduction of heat would leave a poor thermoelectric."]}, "run_times": {"this_property": ["r²SCAN+SOC single point with band energies, 4 runs (5 atoms, 600 k-points): from 9 s (bands at 60 k-points) to 18 s (bands at 255 k-points) on 16 vCPUs (AMD EPYC), summing to 61 s.", "BoltzTraP2, band interpolation and Boltzmann transport (5 atoms, 9 bands, 826 irreducible k-points): 42 s on 4 vCPUs (AMD EPYC).", "BoltzTraP2, band interpolation and search for valleys (5 atoms, 9 bands, 826 irreducible k-points): 39 s on 4 vCPUs (AMD EPYC).", "Together these used 22 vCPU-minutes."]}}